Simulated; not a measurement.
{"formula": "SrRhGeN", "space_group": "P4/nmm", "property": "surface energy and work function", "of": {"face": "(1 0 0)", "termination": "SrRhGeN, with SrRhGeN at 2.01 Å beneath it as cut"}, "method": {"name": "r²SCAN on a slab", "program": "dft", "known_error": "In our r²SCAN tests, work functions were 0.2 eV too low on average and up to 0.7 (37 faces of 16 crystals), and five elements' mean surface energies within 21% of measurement; compounds' are untested."}, "notes": ["The surface stress is rough: in our test on one face of a metal, it went from 0.8 to 1.9 N/m with the mesh and the thickness.", "The cut breaks 11.3 Sr–Ge (3.36 Å), 11.3 Sr–N (2.84 Å), 5.7 Rh–Ge (2.42 Å) and 5.7 Rh–Rh (2.84 Å) bonds per nm², for the two new faces together.", "The slab is bare and stoichiometric. A learned potential (PET-OMat) chose its cut and starting positions, from which r²SCAN relaxed it. A reconstruction may have been missed, and no other thickness was tried."], "structure": {"origin_choice": 2, "cell": {"a": 4.023, "c": 8.781}, "sites": [["Sr", "2c", 0.25, 0.25, 0.3561], ["Rh", "2a", 0.75, 0.25, 0], ["Ge", "2c", 0.25, 0.25, 0.8472], ["N", "2c", 0.25, 0.25, 0.6418]], "relaxed_in": "r²SCAN", "starting_structure": "a calculated one from the Alexandria database", "slab": {"atoms": 24, "thickness_A": 12.1, "surface_cell": {"a": 4.02, "b": 8.78, "gamma": 90.0}}}, "values": {"surface_energy_J_per_m2": 1.3, "work_function_eV": 3.49, "tensile_surface_stress_averaged_over_directions_N_per_m": 1.2, "outer_atoms_move_out_from_slab_middle_A": {"Sr": -0.25, "Rh": 0.03, "Ge": 0.14, "N": -0.4}}, "ground_state": {"method": "r²SCAN", "program": "dft", "energy_above_hull_meV_per_atom": 0, "magnetic_order": "none"}, "run_times": {"this_property": ["The learned potential PET-OMat, first guess at the structure, which DFT may not use (8 atoms): 6 s on 4 vCPUs (AMD EPYC).", "The learned potential PET-OMat, screening and relaxations of candidate slabs, 3 runs (at most 112 atoms): from 35 s (1 face) to 4.6 min (13 faces) on 16 vCPUs (AMD EPYC), summing to 6.1 min.", "r²SCAN relaxation in a fixed cell, 3 runs (cell with vacuum): from 11 s (16 atoms, 81 k-points, 4 steps) to 58 s (24 atoms, 45 k-points, 5 steps) on 16 vCPUs (Intel Xeon), summing to 1.9 min.", "r²SCAN single point, 3 runs (cell with vacuum): from 15 s (16 atoms, 196 k-points) to 64 s (24 atoms, 98 k-points) on 16 vCPUs (Intel Xeon), summing to 2.3 min.", "r²SCAN single point, 3 runs (8 atoms): from 39 s (1,568 k-points) to 96 s (1,512 k-points) on 4 vCPUs (Intel Xeon), summing to 3.1 min.", "Together these used 3.0 vCPU-hours.", "These runs were for 3 cuts of its faces together."]}}